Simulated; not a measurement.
{"material": "GaN with Mg on 8.33% of the cation sites and Si on 8.33% of the cation sites, stress-free", "series": ["Wurtzites with 4 Mg on cation sites and 4 Si on cation sites, in a cell of 48 formula units, stress-free: the host changes", "GaN with 4 Mg on cation sites and 4 X on cation sites, in a cell of 48 formula units, stress-free: the element X changes", "GaN with n Mg on cation sites and n Si on cation sites, in a cell of 48 formula units, stress-free: the number n changes", "GaN with 4 X on cation sites and 4 Si on cation sites, in a cell of 48 formula units, stress-free: the element X changes"], "method": "Plane-wave PAW DFT in our DFT code, with static nuclei, in a neutral periodic cell of 48 formula units, Ga40Mg4Si4N48. Structures were searched with the learned potential PET-MAD, which also proposed the steps, and relaxed on r²SCAN+rVV10's forces at the k-point (¼, ¼, ¼). Values in r²SCAN, PBEsol and LDA are each relaxed again in that functional, on its own lattice, and HSE06's are single points on the r²SCAN+rVV10 structures. Energies, gaps and charges are taken on four k-points that include Γ, after a search for lower electronic states, which also tries spin in the main method, and in the others if the gap is narrow. A gap is between the last filled and the first empty level there, a defect's included. The smooth cutoff is centred at 570 eV, or 510 eV in HSE06. The cell's size and c/a are free, and it keeps its hexagonal or cubic shape. The cations are in one fixed quasi-random arrangement. Coordinations are Hoppe's effective ones, with their weighted bond lengths. The layered structure is the wurtzite's own cell, relaxed with each column's mean buckling held at zero, so it needn't be a minimum. Rock salt and zinc blende have a quasi-random arrangement of their own. Two cells' levels are lined up by the mean electrostatic potential at their N atoms. There is no vibrational, surface or interface energy.", "known_errors": ["The checks against measurements give mean differences, for r²SCAN+rVV10 unless another method is named. Our marks were set beforehand. A value's is in brackets, and changes between compositions or stresses have to be within 50% of their size, with 80% going the right way.", "The lattice constant a, against AlScN and GaScN films: 0.8% off on 13 values (mark 1%); the changes are 31% off; 9 of 9 go the right way. This met our marks.", "The ratio c/a, against AlScN, AlBN, GaScN and ZnMgO films: 0.9% off on 20 values (mark 1.5%); the changes are 33% off; 12 of 12 go the right way. This met our marks.", "The HSE06 gap, against AlScN, AlBN, AlYN and ZnMgO films: 12% off on 13 values (mark 10%); the changes are 39% off; 7 of 8 go the right way. This missed our marks.", "The dopant's share past which rock salt is lower than wurtzite, against where it first appears in films: 33% off on 4 values (mark 25%). This missed our marks. It's 49% against 35 to 40% in AlScN, 37% against 58% in ZnMgO, and 19% against 30% in AlCrN.", "Other dopants weren't checked, nor the effects of vacancies or strain.", "VASP's r²SCAN+rVV10 differs by 1% on 7 energies (of 339 meV per formula unit on average).", "In undoped crystals, on 33 energies (of 350 meV per formula unit on average), the differences from the RPA are 3% for r²SCAN+rVV10, 5% for r²SCAN, 9% for PBEsol, 6% for LDA and 4% for HSE06.", "A doped cell's stress-free phases are searched twice, the second time harder. So a lower form may remain.", "Another quasi-random arrangement of the dopants changed 36 energies between phases by 5% on average, and 27 meV per formula unit at most."], "energy_over_the_wurtzite_phase_meV_per_formula_unit": {"layered hexagonal (held flat)": {"r²SCAN+rVV10": 440.6, "r²SCAN": 448.2, "PBEsol": 414.3, "LDA": 428.1, "HSE06": 443.5, "methods_agree_on_the_sign": "yes"}, "rock salt": {"r²SCAN+rVV10": 764.0, "r²SCAN": 817.1, "PBEsol": 717.4, "LDA": 730.0, "HSE06": 817.6, "methods_agree_on_the_sign": "yes"}, "zinc blende": {"r²SCAN+rVV10": -7.7, "r²SCAN": -7.0, "PBEsol": -8.7, "LDA": -10.2, "HSE06": -3.0, "methods_agree_on_the_sign": "yes"}}, "lowest_of_these": {"r²SCAN+rVV10": "zinc blende", "r²SCAN": "zinc blende", "PBEsol": "zinc blende", "LDA": "zinc blende", "HSE06": "zinc blende"}, "changes": {"from": "GaN, stress-free", "the layered hexagonal (held flat) phase's energy over the wurtzite phase's, in meV per formula unit": {"r²SCAN+rVV10": -49.6, "r²SCAN": -47.2, "PBEsol": -53.8, "LDA": -58.9, "HSE06": -46.2, "methods_agree_on_the_sign": "yes"}, "the rock salt phase's energy over the wurtzite phase's, in meV per formula unit": {"r²SCAN+rVV10": -127.3, "r²SCAN": -130.0, "PBEsol": -143.1, "LDA": -150.6, "HSE06": -137.5, "methods_agree_on_the_sign": "yes"}, "the zinc blende phase's energy over the wurtzite phase's, in meV per formula unit": {"r²SCAN+rVV10": -21.4, "r²SCAN": -21.0, "PBEsol": -20.3, "LDA": -21.0, "HSE06": -21.9, "methods_agree_on_the_sign": "yes"}, "the wurtzite phase's gap, in eV": {"r²SCAN+rVV10": -0.12, "r²SCAN": -0.11, "PBEsol": -0.13, "LDA": -0.14, "HSE06": -0.11, "methods_agree_on_the_sign": "yes"}, "the wurtzite phase's last filled and first empty levels, in eV": {"HSE06": [0.13, 0.01]}}, "phases": {"wurtzite": {"search": "PET-MAD relaxed 51 starts, of which 51 kept this phase, and r²SCAN+rVV10 refined 2.", "r²SCAN+rVV10": {"a_A": 3.17, "c_A": 5.159, "c_over_a": 1.628, "mean_u": 0.3772, "least_and_most_buckling_of_a_column_A": [0.56, 0.73], "volume_per_cation_site_A3": 22.44, "by_element": {"Ga": {"coordination": 3.9, "bond_A": 1.94, "bader_charge_e": 1.67}, "Mg": {"coordination": 4.0, "bond_A": 2.028, "bader_charge_e": 1.7}, "Si": {"coordination": 3.9, "bond_A": 1.784, "bader_charge_e": 3.13}, "N": {"coordination": 3.8, "bond_A": 1.924, "bader_charge_e": -1.79}}}, "r²SCAN": {"a_A": 3.176, "c_A": 5.17}, "PBEsol": {"a_A": 3.176, "c_A": 5.172}, "LDA": {"a_A": 3.146, "c_A": 5.127}, "gap_eV": {"r²SCAN+rVV10": 2.25, "r²SCAN": 2.25, "PBEsol": 1.76, "LDA": 1.99, "HSE06": 3.15}}, "layered hexagonal (held flat)": {"r²SCAN+rVV10": {"a_A": 3.307, "c_A": 4.598, "c_over_a": 1.39, "mean_u": 0.5, "least_and_most_buckling_of_a_column_A": [0.0, 0.0], "volume_per_cation_site_A3": 21.78, "by_element": {"Ga": {"coordination": 3.7, "bond_A": 1.952, "bader_charge_e": 1.7}, "Mg": {"coordination": 4.1, "bond_A": 2.055, "bader_charge_e": 1.71}, "Si": {"coordination": 4.0, "bond_A": 1.818, "bader_charge_e": 3.12}, "N": {"coordination": 3.7, "bond_A": 1.938, "bader_charge_e": -1.82}}}, "r²SCAN": {"a_A": 3.307, "c_A": 4.638}, "PBEsol": {"a_A": 3.317, "c_A": 4.602}, "LDA": {"a_A": 3.287, "c_A": 4.559}, "gap_eV": {"r²SCAN+rVV10": 1.98, "r²SCAN": 1.94, "PBEsol": 1.48, "LDA": 1.74, "HSE06": 2.8}, "last_filled_and_first_empty_levels'_shifts_from_the_wurtzite_phase_eV": {"HSE06": [0.34, 0.0]}}, "rock salt": {"search": "PET-MAD relaxed 51 starts, of which 51 kept this phase, and r²SCAN+rVV10 refined 2.", "r²SCAN+rVV10": {"a_A": 4.193, "volume_per_cation_site_A3": 18.43, "by_element": {"Ga": {"coordination": 5.9, "bond_A": 2.097, "bader_charge_e": 1.76}, "Si": {"coordination": 6.0, "bond_A": 1.954, "bader_charge_e": 3.1}, "Mg": {"coordination": 6.0, "bond_A": 2.172, "bader_charge_e": 1.72}, "N": {"coordination": 5.8, "bond_A": 2.084, "bader_charge_e": -1.87}}}, "r²SCAN": {"a_A": 4.202}, "PBEsol": {"a_A": 4.205}, "LDA": {"a_A": 4.167}, "gap_eV": {"r²SCAN+rVV10": 1.63, "r²SCAN": 1.61, "PBEsol": 1.04, "LDA": 1.08, "HSE06": 2.38}, "last_filled_and_first_empty_levels'_shifts_from_the_wurtzite_phase_eV": {"HSE06": [-0.01, -0.77]}}, "zinc blende": {"search": "PET-MAD relaxed 51 starts, of which 51 kept this phase, and r²SCAN+rVV10 refined 2.", "r²SCAN+rVV10": {"a_A": 4.475, "volume_per_cation_site_A3": 22.41, "by_element": {"Ga": {"coordination": 4.0, "bond_A": 1.942, "bader_charge_e": 1.65}, "Si": {"coordination": 3.9, "bond_A": 1.774, "bader_charge_e": 3.13}, "Mg": {"coordination": 4.0, "bond_A": 2.028, "bader_charge_e": 1.69}, "N": {"coordination": 3.8, "bond_A": 1.925, "bader_charge_e": -1.78}}}, "r²SCAN": {"a_A": 4.485}, "PBEsol": {"a_A": 4.485}, "LDA": {"a_A": 4.444}, "gap_eV": {"r²SCAN+rVV10": 2.11, "r²SCAN": 2.11, "PBEsol": 1.62, "LDA": 1.85, "HSE06": 3.01}, "last_filled_and_first_empty_levels'_shifts_from_the_wurtzite_phase_eV": {"HSE06": [0.0, -0.13]}}}, "r²SCAN+rVV10_structure_of_the_wurtzite_phase": {"cell_A": [[9.509, 0.0, 0.0], [0.0, 10.98, 0.0], [0.0, 0.0, 10.318]], "fractional_positions": {"Ga": "0.9987 0.9986 0.9991; 0.1678 0.2495 0.9974; 0.0004 0.1680 0.2502; 0.1656 0.4154 0.2516; 0.0022 0.9993 0.5016; 0.1700 0.2493 0.5021; 0.9991 0.1676 0.7505; 0.1694 0.4175 0.7445; 0.0004 0.4987 0.9973; 0.1710 0.7490 0.9989; 0.9984 0.6643 0.2522; 0.1681 0.9166 0.2525; 0.0009 0.5011 0.5016; 0.1623 0.7512 0.5023; 0.0007 0.6679 0.7506; 0.1667 0.9166 0.7515; 0.3351 0.9979 0.9976; 0.5011 0.2526 0.9981; 0.3338 0.1667 0.2506; 0.4981 0.4176 0.2518; 0.4958 0.2491 0.5040; 0.3353 0.1633 0.7506; 0.3335 0.5021 0.9993; 0.4979 0.7469 0.9962; 0.5033 0.9192 0.2527; 0.5035 0.7506 0.4989; 0.4989 0.9146 0.7512; 0.8314 0.2527 0.9980; 0.6642 0.1681 0.2519; 0.6645 0.9996 0.5029; 0.8330 0.2481 0.4999; 0.6651 0.1681 0.7507; 0.8324 0.4179 0.7481; 0.6667 0.5003 0.9966; 0.8321 0.7506 0.9979; 0.8294 0.9194 0.2538; 0.6661 0.5011 0.4993; 0.8344 0.7521 0.5011; 0.6675 0.6671 0.7471; 0.8347 0.9168 0.7512", "Mg": "0.3333 0.9996 0.5013; 0.4982 0.4183 0.7465; 0.3335 0.6667 0.7452; 0.6669 0.0009 0.9965", "Si": "0.3351 0.6607 0.2530; 0.3309 0.4988 0.4985; 0.8345 0.4181 0.2519; 0.6682 0.6635 0.2534", "N": "0.9985 0.9990 0.1892; 0.1664 0.2522 0.1871; 0.0011 0.1690 0.4375; 0.1764 0.4240 0.4395; 0.0000 0.0025 0.6893; 0.1664 0.2496 0.6896; 0.9985 0.1679 0.9409; 0.1680 0.4175 0.9372; 0.9875 0.4932 0.1937; 0.1819 0.7389 0.1965; 0.9978 0.6646 0.4372; 0.1602 0.9113 0.4352; 0.9999 0.4997 0.6877; 0.1590 0.7533 0.6859; 0.0011 0.6654 0.9442; 0.1655 0.9153 0.9431; 0.3348 0.9977 0.1885; 0.5000 0.2545 0.1895; 0.3325 0.1741 0.4344; 0.4875 0.4258 0.4408; 0.3324 0.9979 0.6972; 0.4991 0.2442 0.6872; 0.3341 0.1669 0.9411; 0.4991 0.4206 0.9483; 0.3310 0.5103 0.1946; 0.5016 0.7284 0.2006; 0.3332 0.6524 0.4275; 0.5059 0.9109 0.4355; 0.3256 0.4985 0.6627; 0.5084 0.7510 0.6814; 0.3329 0.6646 0.9431; 0.4948 0.9094 0.9399; 0.6675 0.0026 0.1938; 0.8313 0.2673 0.1934; 0.6651 0.1696 0.4393; 0.8339 0.4168 0.4234; 0.6680 0.0003 0.6911; 0.8340 0.2522 0.6863; 0.6673 0.1759 0.9374; 0.8339 0.4195 0.9379; 0.6809 0.5059 0.2004; 0.8181 0.7428 0.1940; 0.6695 0.6647 0.4230; 0.8335 0.9176 0.4409; 0.6748 0.5039 0.6814; 0.8344 0.7498 0.6875; 0.6670 0.6656 0.9389; 0.8405 0.9117 0.9372"}}, "run_times": ["one phase's search with PET-MAD, and its r²SCAN+rVV10 relaxations in our DFT code, 6 runs (96 atoms): 76 to 284 s each on 8 vCPUs (AMD EPYC).", "one route's r²SCAN+rVV10 relaxations and elastic bands in our DFT code, with starts and steps from PET-MAD (96 atoms): 1,063 s on 8 vCPUs (AMD EPYC).", "r²SCAN+rVV10 single points in our DFT code, with a search for lower electronic states and Bader charges (96 atoms): 237 s on 16 vCPUs (AMD EPYC).", "the phases, bands and saddle relaxed again in r²SCAN, in our DFT code, with steps from PET-MAD (96 atoms): 542 s on 8 vCPUs (AMD EPYC).", "r²SCAN single points in our DFT code, with a search for lower electronic states (96 atoms): 62 s on 16 vCPUs (AMD EPYC).", "the phases, bands and saddle relaxed again in PBEsol, in our DFT code, with steps from PET-MAD (96 atoms): 1,130 s on 8 vCPUs (AMD EPYC).", "PBEsol single points in our DFT code, with a search for lower electronic states (96 atoms): 65 s on 16 vCPUs (AMD EPYC).", "the phases, bands and saddle relaxed again in LDA, in our DFT code, with steps from PET-MAD (96 atoms): 408 s on 8 vCPUs (AMD EPYC).", "LDA single points in our DFT code, with a search for lower electronic states (96 atoms): 44 s on 16 vCPUs (AMD EPYC).", "HSE06 single points in our DFT code, with a search for lower electronic states (96 atoms): 38 s on one H200."]}